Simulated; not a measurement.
{"property": "core-level binding energies and their shifts (XPS)", "surface": "amorphous Si₃N₄ with 4.3 NH₂ and 4.3 NH per nm²", "species": "Hhfac (hexafluoroacetylacetone (enol)), adsorbed whole. No atom of it is within bonding distance of the surface, and it has no ordinary hydrogen bond.", "structure_from": "r²SCAN+rVV10 in our DFT code relaxed it, after a search with a learned potential. It's the lowest structure found in which the adsorbate stays whole, but the search also met a lower product of a reaction. In that functional it lies at -0.80 eV from the clean slab and the free adsorbate.", "series": ["Core levels after adsorption of the β-diketones on amorphous Si₃N₄ with 4.3 NH₂ and 4.3 NH per nm², changing the end groups"], "slab": "The slab was cut from a glass that learned NEP potentials quenched from the melt, and that r²SCAN+rVV10 relaxed to zero stress. Its lower part is held, and the cut bonds there are capped with H. The learned PET-MAD-S 1.6 annealed both the glass and the slab's top, and r²SCAN+rVV10 then chose among several forms. Here its cell has 31 Si, 46 N, 30 H, 2 O, 5 C and 6 F in all, on 1.16 nm², which makes 0.86 of the added species per nm². This is one patch of 1.2 nm² of one glass, whose sites differ from each other and from other patches'. Its top has tetrahedra that share an edge, which may be unusually reactive. The clean face is metastable, as a rearranged form of a slab of 105 atoms lies about 2.9 eV lower in r²SCAN+rVV10.", "definition": "A binding energy is the energy that takes one electron out of that atom's core shell, with the other electrons relaxed and the nuclei held, as in the main line of an X-ray photoelectron spectrum (XPS). It counts from the clean face's vacuum level, with the substrate's own lines held where they are on the clean face, as spectra are aligned in practice. A measured spectrum counts from the sample's Fermi level, and so lies several eV lower, so it's the distances between the lines here, the substrate's included, that compare with one. A shift is this line less the other, so that a positive one is a higher binding energy. Its initial-state part is the change in the depth of the shell's Kohn–Sham level without a hole, and its final-state part is the rest, which is negative where the hole is better screened. Satellites, multiplets and vibrations are left out.", "method": "Plane-wave PAW DFT in VASP 6.6.1, in r²SCAN, HSE06 and PBEsol, all on that one structure, with a cutoff of 450 eV, real-space projectors, Gaussian smearing of 0.05 eV, the Γ point, and the Coulomb kernel cut off across the vacuum. The PAW files are Si_GW, N_GW, H, O, C and F. Each energy is the difference of two self-consistent total energies, with and without the hole (ΔSCF). The hole is spherical and has no spin, and the rest of the core is frozen. The runs have no spin. The electron leaves the slab. Our own classical correction turns the thin slab, with a hole in every cell, into a thick solid with one hole. It treats the hole as a charge in a layered dielectric (after Komsa and Pasquarello, Phys. Rev. Lett. 110, 095505, 2013), whose permittivity is the slab's own answer to a field in r²SCAN. With a hole the bands' fillings are held, with few or no empty bands, so VASP's warnings of too few bands and of their order are expected. The energy is minimised until a step gains under 3 meV, or for at most 16 steps (twice, if those still gain over 30), in PBEsol from the ground state's orbitals, and then in each other functional from the last one's. That aims at the state which grows out of the ground state, though where the hole pulls an empty level down, electrons can drift into it. Charges are Bader's, from critic2, and count the hole's own. They're only a rough guide to a shift, since a hole makes its atom's basin swell, and the border between two atoms of one element moves easily. So a species' gain of Bader electrons overstates what the hole draws from the slab, most of all where its atom is bonded to the surface. A bond here is a distance within about 0.4 Å of the sum of two covalent radii.", "scale": "The calculation gives only differences, so each functional is made to match one measured line of each element, which no shift depends on: F 1s at 694.31 eV in HF gas (as given by Beach, 1985); O 1s at 539.9 eV in H2O gas (as given by Ozaki et al., 2016); C 1s at 290.84 eV in CH4 gas (as given by Wang and Chong, 2025); N 1s at 405.52 eV in NH3 gas (as given by Jana and Herbert, 2023); Si 2p3/2 at 107.1 eV in SiH4 gas (our estimate from the 107.3 eV that Ozaki et al., 2016 give for Si 2p, which we take for the doublet's centre).", "known_errors": "Our lab check was on OH, water and small molecules on oxides, half of them on TiO₂. r²SCAN missed 14 measured shifts between two lines of one element in one sample by 0.30 eV on average, or 11% of their mean size (HSE06 by 0.31 eV and PBEsol by 0.29 eV), and by 1.1 at most, and had the right sign in 14 of the 14 of 0.2 eV or more. It missed 4 distances between lines of unlike elements by 0.34 eV on average, or 0.16% (HSE06 by 0.26 eV and PBEsol by 0.53 eV), and by 0.5 at most. That met our own marks. It had no case like this one, with such a species on this sort of substrate, so these values' errors may be larger. On the molecules by which we chose the PAW files, r²SCAN's shifts differed on average from those of all-electron PySCF, whose whole core relaxes, by 0.03 eV for F (3%; 8 molecules; 0.01 eV in the final-state part alone), 0.03 eV for O (2%; 8 molecules; 0.05 eV in the final-state part alone), 0.05 eV for C (1%; 10 molecules; 0.03 eV in the final-state part alone), 0.04 eV for N (1%; 8 molecules; 0.02 eV in the final-state part alone) and 0.18 eV for Si (7%; 6 molecules; 0.11 eV in the final-state part alone). In tests on a few insulators and semiconductors, a line moved by 0.03 eV on average and 0.16 at most with the holes twice as far apart, at the same coverage (21 holes, in PBEsol); by 0.03 eV on average and 0.10 at most with a thicker slab (9 holes, in PBEsol); by 0.01 eV on average and 0.08 at most with a finer k-mesh (15 holes, in PBEsol); by 0.03 eV on average and 0.13 at most with a cutoff of 600 eV and exact projectors (9 holes, in r²SCAN). Between our thin slabs of one compound, the distance of the substrate's own lines from each other varies by up to about 0.4 eV (0.7 in SrTiO₃). No shift of a surface species from a free molecule was checked against measurements, and such a one also has the error of the face's vacuum level. The lines are for this coverage, and include the field of the species in the other cells. In three PBEsol tests outside metals, a quarter of the coverage moved a line by 0.14 to 0.37 eV, or 14 to 27% of the species' change to the vacuum level. A line also depends on its structure: bonds 0.02 Å shorter moved one molecule's Hf 4f by 0.22 eV.", "substrate": {"about": "Its own lines are of a hole on one atom near the clean slab's middle, which is only 5 Å under its outermost atoms, moved by their initial-state shifts to the mean of that element's atoms there.", "binding_energy_eV": {"Si 2p3/2": {"r²SCAN": 105.23, "HSE06": 105.27, "PBEsol": 105.11}, "N 1s": {"r²SCAN": 401.02, "HSE06": 401.07, "PBEsol": 401.17}}, "standard_deviation_of_those_atoms'_levels_in_r²SCAN_eV": {"Si": 0.29, "N": 0.36}, "electronic_permittivity_in_the_slab's_middle_in_r²SCAN": 4.2, "change_of_the_vacuum_level_from_the_clean_face's_in_r²SCAN_eV": 0.37}, "lines": [{"line": "F 1s", "atom": "F1", "which_is": "F in Hhfac (which has no bond to the surface), bonded to C", "atoms_like_it_with_itself": 6, "bond_lengths_ang": {"C": [1.35]}, "height_over_the_clean_face's_outermost_heavy_atom_ang": 1.7, "rerun": "So r²SCAN and HSE06 were run again from r²SCAN's own ground state, which stops sooner, with less of that transfer, and those are the values here. Where a transfer is real, the first value may be the better one. PBEsol's correction for the images takes the new dipole too. At first r²SCAN gave 692.73 eV.", "doubt": "Its energy was slow to settle, probably as electrons drifted into a level that the hole pulls down. So every functional's value may include some or all of that transfer, and a measured line may be split, or lie higher. ", "binding_energy_eV": {"r²SCAN": 692.89, "HSE06": 693.0, "PBEsol": 692.74}, "shifts": [{"from": "free Hhfac's F bonded to C (the mean of 6 such atoms, at 694.49 eV in r²SCAN, which lie from 694.41 to 694.63)", "eV": {"r²SCAN": -1.6, "HSE06": -1.54, "PBEsol": -1.71}, "initial-state_part_in_r²SCAN_eV": -0.49, "final-state_part_in_r²SCAN_eV": -1.11}], "in_r²SCAN": {"bader_charge_without_and_with_the_hole_e": [-0.66, 0.07], "species'_gain_of_bader_electrons_with_the_hole": 0.17, "range_of_the_like_atoms'_initial-state_shifts_from_this_one_eV": [-0.04, 0.1], "correction_for_the_hole's_images_already_included_eV": 2.77}}, {"line": "O 1s", "atom": "O2", "which_is": "O in Hhfac (which has no bond to the surface), bonded to H and C", "atoms_like_it_with_itself": 1, "bond_lengths_ang": {"H": [1.01], "C": [1.31]}, "hydrogen_bonds": ["donated to O, 1.63 Å from the H"], "height_over_the_clean_face's_outermost_heavy_atom_ang": 1.7, "doubt": "Its energy was slow to settle, probably as electrons drifted into a level that the hole pulls down. So every functional's value may include some or all of that transfer, and a measured line may be split, or lie higher. The hole draws much of an electron from the slab, although its species has no bond to the surface. That state may be weak in a spectrum, whose main line would then lie higher.", "binding_energy_eV": {"r²SCAN": 538.13, "HSE06": 538.41, "PBEsol": 538.09}, "shifts": [{"from": "free Hhfac's O bonded to H and C", "eV": {"r²SCAN": -2.31, "HSE06": -2.0, "PBEsol": -2.3}, "initial-state_part_in_r²SCAN_eV": -0.48, "final-state_part_in_r²SCAN_eV": -1.83}], "in_r²SCAN": {"bader_charge_without_and_with_the_hole_e": [-1.27, -0.8], "species'_gain_of_bader_electrons_with_the_hole": 0.44, "correction_for_the_hole's_images_already_included_eV": 2.54}}, {"line": "C 1s", "atom": "C3", "which_is": "C in Hhfac (which has no bond to the surface), bonded to 3 F and C", "atoms_like_it_with_itself": 2, "bond_lengths_ang": {"F": [1.33, 1.34, 1.35], "C": [1.54]}, "height_over_the_clean_face's_outermost_heavy_atom_ang": 1.3, "doubt": "Its energy was slow to settle, probably as electrons drifted into a level that the hole pulls down. So every functional's value may include some or all of that transfer, and a measured line may be split, or lie higher. ", "binding_energy_eV": {"r²SCAN": 296.86, "HSE06": 297.36, "PBEsol": 296.63}, "shifts": [{"from": "free Hhfac's C bonded to 3 F and C (the one at 298.76 eV in r²SCAN, 1.32, 1.34, 1.35 and 1.54 Å from its heavy neighbours)", "eV": {"r²SCAN": -1.89, "HSE06": -1.69, "PBEsol": -1.92}, "initial-state_part_in_r²SCAN_eV": -0.43, "final-state_part_in_r²SCAN_eV": -1.46}], "in_r²SCAN": {"bader_charge_without_and_with_the_hole_e": [1.84, 0.88], "species'_gain_of_bader_electrons_with_the_hole": 0.32, "range_of_the_like_atoms'_initial-state_shifts_from_this_one_eV": [0.0, 0.19], "correction_for_the_hole's_images_already_included_eV": 2.62}}, {"line": "O 1s", "atom": "O4", "which_is": "O in Hhfac (which has no bond to the surface), bonded to C", "atoms_like_it_with_itself": 1, "bond_lengths_ang": {"C": [1.24]}, "hydrogen_bonds": ["accepted from O, 1.63 Å from the H"], "height_over_the_clean_face's_outermost_heavy_atom_ang": 1.8, "binding_energy_eV": {"r²SCAN": null, "HSE06": null, "PBEsol": null}}, {"line": "C 1s", "atom": "C5", "which_is": "C in Hhfac (which has no bond to the surface), bonded to O and 2 C", "atoms_like_it_with_itself": 2, "bond_lengths_ang": {"O": [1.24], "C": [1.43, 1.54]}, "height_over_the_clean_face's_outermost_heavy_atom_ang": 1.3, "binding_energy_eV": {"r²SCAN": null, "HSE06": null, "PBEsol": null}}, {"line": "C 1s", "atom": "C6", "which_is": "C in Hhfac (which has no bond to the surface), bonded to H and 2 C", "atoms_like_it_with_itself": 1, "bond_lengths_ang": {"H": [1.08], "C": [1.36, 1.43]}, "height_over_the_clean_face's_outermost_heavy_atom_ang": 1.0, "binding_energy_eV": {"r²SCAN": null, "HSE06": null, "PBEsol": null}}], "agreement_of_the_functionals": {"shifts_whose_sign_they_agree_on": 3, "shifts_whose_sign_they_disagree_on": 0, "their_mean_span": "0.24 eV, or 12% of the shifts' mean size"}, "structure": {"about": "In Å, with z along the outward normal. The atoms with lines are numbered, and the rest of the species and the slab's nearest atoms follow.", "cell_ang": [[10.728, 0.0, 0.0], [0.593, 10.854, 0.0], [0.0, 0.0, 22.0]], "atoms": ["F1 0.00 0.00 0.00", "O2 -2.97 1.58 -0.01", "C3 -0.48 5.06 -0.46", "O4 -2.60 4.10 0.06", "C5 -1.47 3.89 -0.39", "C6 -0.95 2.60 -0.69", "C -1.74 1.52 -0.44", "C -1.19 0.11 -0.63", "F -0.96 -0.16 -1.92", "F -2.00 -0.82 -0.13", "F 0.49 4.84 -1.36", "F -1.06 6.22 -0.75", "F 0.11 5.19 0.74", "H 0.05 2.46 -1.07", "H -3.16 2.57 0.09", "H 0.56 2.99 -3.17", "H -3.32 6.20 -1.01", "H 1.14 0.68 -2.34", "H -4.31 1.92 -1.99", "N 1.76 1.47 -2.52", "H 2.57 4.52 -2.83", "H 0.68 7.49 -2.15", "H 2.40 1.55 -1.74", "H -3.30 9.00 -1.82", "N -0.04 3.11 -3.98", "H 0.37 8.71 -4.08", "N -4.43 2.63 -2.69", "N -2.34 4.66 -3.24", "N -3.21 9.64 -2.60", "N -3.98 6.44 -1.73", "N 2.67 5.08 -3.67", "N 0.03 5.96 -4.33", "N 1.49 7.57 -2.74", "Si -0.91 4.54 -4.31", "H -3.70 10.50 -2.43", "H -4.85 5.98 -1.50", "Si 1.74 6.47 -4.02", "N -2.26 1.83 -4.43", "N -0.29 0.12 -5.32"]}, "run_times": ["the ground state of a slab in VASP, in PBEsol and then r²SCAN and then HSE06, with its answer to a field (120 atoms): 864 s on 16 vCPUs (AMD EPYC).", "a core hole of a slab in VASP, in PBEsol and then r²SCAN and then HSE06, 6 runs (120 atoms): 486 to 1,226 s each on 16 vCPUs (AMD EPYC, Intel Xeon).", "a core hole of a slab in VASP, in r²SCAN and then HSE06 (120 atoms): 552 s on 16 vCPUs (AMD EPYC)."]}